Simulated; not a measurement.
{"formula": "Cu2MnSnSeS3", "space_group": "Cm", "property": "magnetic ground state among collinear orders", "method": {"name": "r²SCAN", "program": "dft", "known_error": "On insulators without a U in our tests, it told rightly whether a magnet has a net moment or is an antiferromagnet in 124 of 135, missed measured ordered moments by 0.4 μB on average, and gave an order to 9 of 22 that really have none. Its competing phases and elements may have used one too. Put on one zero, their energies agreed within 0.13 meV per atom in nine of ten, but about one magnetic run in fifty ended in another state."}, "notes": ["The moments are spins alone, and a site's is that within a sphere whose radius is about 0.4 of its atom's shortest bond.", "The values with spin–orbit coupling rest on a further run, with no atom moved and the spins started along c. All the others leave it out."], "caution": "Some of these results are doubtful; see the notes after them.", "structure": {"cell": {"a": 7.853, "b": 7.848, "c": 6.73, "beta": 125.52}, "sites": [["Cu", "4b", 0, 0.2354, 0], ["Mn", "2a", 0.4947, 0, 0.4724], ["Sn", "2a", 0.9895, 0, 0.4861], ["Se", "2a", 0.3872, 0, 0.7625], ["S", "2a", 0.8722, 0, 0.7526], ["S", "4b", 0.3579, 0.2505, 0.2166]], "relaxed_in": "r²SCAN", "starting_structure": "a calculated one from the Open Quantum Materials Database"}, "values": {"magnetic_order": "antiferromagnetic", "kind_of_order_is_decided_in_this_method": true, "net_moment_μB_per_formula_unit": 0.0, "site_moments_μB": {"Mn": [4.16, -4.16]}, "with_spin_orbit": {"sizes_of_spin_moments_μB": {"Mn": 4.16}}, "without_it_on_the_same_k_points": {"sizes_of_spin_moments_μB": {"Mn": 4.16}}, "list_of_orders": [{"order": "the ground state's order (spins opposed in half of the Mn–Mn pairs at 5.55 Å and half at 6.74 Å)", "energy_meV_per_magnetic_atom": -12.4}, {"order": "spins opposed in all of the Mn–Mn pairs at 5.55 Å and half at 6.74 Å", "energy_meV_per_magnetic_atom": -5.5}, {"order": "spins opposed in none of the Mn–Mn pairs at 5.55 Å and all at 6.74 Å", "energy_meV_per_magnetic_atom": -3.2}, {"order": "parallel spins", "energy_meV_per_magnetic_atom": 0}]}, "ground_state": {"method": "r²SCAN", "program": "dft", "energy_above_hull_meV_per_atom": 20}, "notes_on_the_results": {"notes": ["By their coarse meshes of k-points, the list's energies can be several meV off.", "Spins are opposed in half of the Mn–Mn pairs at 5.55 Å and in half at 6.74 Å. The spins form alternating (110) layers, 5.0 Å apart.", "This is the lowest state found from six collinear starts. The list's distances and energies, per Mn, are from rougher runs with fewer k-points, on the structure relaxed from parallel spins. With the full k-points, and relaxed only where that promised a gain, this state lies 11.9 meV per Mn below parallel spins. Relaxing this order promised next to no gain, so its structure is the one to which the parallel start relaxed.", "Without a U, the gap in r²SCAN of a compound with moments on an open d shell can be several times too narrow."]}}